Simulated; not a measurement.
{"formula": "LiMg2TcN4", "space_group": "Pmn2_1", "property": "Bader charges", "method": {"name": "r²SCAN, with Bader's analysis of the density", "program": "our DFT code", "known_error": "In our tests on over 100 crystals, our DFT code's and VASP's mean charges of an element differed by 0.01 e in the median, and by about 0.3 e at most, in perchlorates, where our DFT code's match a calculation with all the electrons."}, "notes": ["A Bader charge is not an oxidation state: in a salt it's usually smaller, and in an alloy it also counts how the atoms share the space.", "Our own script averages the atoms' charges, and gives any maximum of the density on a bond between two like atoms of a non-metal or metalloid to those atoms.", "The remaining notes are on the crystal's structure and ground state.", "The gap in r²SCAN is typically 20 to 30% too narrow, by our tests."], "values": {"mean_charges_e": {"Li": 0.89, "Mg": 1.71, "Tc": 2.05, "N": -1.59}, "mean_basin_volumes_Å3": {"Li": 3.3, "Mg": 5.3, "Tc": 11.6, "N": 18.6}}, "structure": {"cell": {"a": 6.761, "b": 5.672, "c": 5.216}, "sites": [["Li", "2a", 0, 0.158, 0], ["Mg", "4b", 0.2468, 0.3242, 0.4978], ["Tc", "2a", 0, 0.8261, 0.489], ["N", "2a", 0, 0.129, 0.5933], ["N", "2a", 0, 0.8184, 0.1459], ["N", "4b", 0.2206, 0.6778, 0.5984]], "relaxed_in": "r²SCAN", "starting_structure": "a calculated one from the Alexandria database"}, "ground_state": {"method": "r²SCAN", "program": "our DFT code", "energy_above_hull_meV_per_atom": 0, "magnetic_order": "none"}, "run_times": {"this_property": ["Our DFT code, r²SCAN single point with Bader charges (16 atoms, 200 k-points): 47 s on 4 vCPUs (Intel Xeon)."]}}